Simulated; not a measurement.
{"formula": "Cu2In2TeS3", "space_group": "C2", "property": "Bader charges", "method": {"name": "r²SCAN, with Bader's analysis of the density", "program": "our DFT code", "known_error": "In our tests on over 100 crystals, our DFT code's and VASP's mean charges of an element differed by 0.01 e in the median, and by about 0.3 e at most, in perchlorates, where our DFT code's match a calculation with all the electrons."}, "notes": ["A Bader charge is not an oxidation state: in a salt it's usually smaller, and in an alloy it also counts how the atoms share the space.", "Our own script averages the atoms' charges, and gives any maximum of the density on a bond between two like atoms of a non-metal or metalloid to those atoms.", "The values leave out spin–orbit coupling.", "The remaining notes are on the crystal's structure and ground state.", "The ground state's two gaps alone don't show whether spin–orbit coupling has inverted the bands.", "r²SCAN puts Cu's and Ag's filled d levels too high, so such a compound's gap is typically 0.6 to 1.1 eV too narrow, and can close."], "values": {"mean_charges_e": {"Cu": 0.46, "In": 1.17, "Te": -0.51, "S": -0.92}, "mean_basin_volumes_Å3": {"Cu": 15.0, "In": 20.2, "Te": 36.6, "S": 26.4}}, "structure": {"cell": {"a": 12.778, "b": 5.715, "c": 5.678, "beta": 116.22}, "sites": [["Cu", "4c", 0.1382, 0, 0.415], ["In", "4c", 0.1297, 0.4597, 0.8648], ["Te", "2a", 0, 0.7695, 0], ["S", "2b", 0, 0.1974, 0.5], ["S", "4c", 0.2498, 0.7282, 0.7255]], "relaxed_in": "r²SCAN", "starting_structure": "a calculated one from the Open Quantum Materials Database"}, "ground_state": {"method": "r²SCAN", "program": "our DFT code", "energy_above_hull_meV_per_atom": 29, "magnetic_order": "none"}, "run_times": {"this_property": ["Our DFT code, r²SCAN single point with Bader charges (8 atoms, 200 k-points): 23 s on 4 vCPUs (AMD EPYC)."]}}